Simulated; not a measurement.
{"formula": "BaAu5Ga2", "space_group": "Immm", "property": "Mössbauer parameters", "of": {"nucleus": "197Au"}, "method": {"name": "r²SCAN", "program": "dft", "known_error": "Those of linear gold(I) were 11 to 38% too small, and those of square-planar gold(III) up to 1.9 mm/s off, most of all where the measured one is near zero."}, "notes": ["Spin–orbit coupling is left out, which can move the gradients at and beside Au. In our tests it moved some heavy elements' by next to nothing, and Bi's in Bi₂Se₃ by over half.", "The line was fitted to shifts from −1.47 to +2.45 mm/s, so one outside that range may be further off."], "caution": "The crystal's structure or ground state is in some doubt; see the notes after the results.", "structure": {"cell": {"a": 4.45, "b": 7.16, "c": 10.689}, "sites": [["Ba", "2a", 0, 0, 0], ["Au", "2d", 0.5, 0, 0.5], ["Au", "8l", 0, 0.1952, 0.3583], ["Ga", "4j", 0.5, 0, 0.2597]], "relaxed_in": "r²SCAN", "starting_structure": "a calculated one from the Alexandria database"}, "values": {"sites": {"Au1": {"isomer_shift_mm_per_s": null, "quadrupole_splitting_mm_per_s": 2.42, "Vzz_1e21_V_per_m2": 20.9, "asymmetry": 0.75, "Vzz_axis": "along b"}, "Au2": {"isomer_shift_mm_per_s": null, "quadrupole_splitting_mm_per_s": -1.72, "Vzz_1e21_V_per_m2": -16.0, "asymmetry": 0.24, "Vzz_axis": "at 13° to its shortest bond (to Ga)"}}}, "ground_state": {"method": "r²SCAN", "program": "dft", "energy_above_hull_meV_per_atom": 81, "magnetic_order": "none"}, "notes_on_the_results": {"notes": ["The parameters are for atoms at rest. Velocities are for the γ ray of 77.3 keV. The splitting has the sign of eQVzz, for the ground level's tabulated quadrupole moment Q of +547 mb (Stone, IAEA, INDC(NDS)-0833, 2021). A site's number counts its element's sites in the structure's order.", "At Au1 the isomer shift comes out as +2.45 mm/s.", "At Au2 the isomer shift comes out as +3.10 mm/s.", "By Löwdin's projections in the DFT code, Au1's d orbitals hold 9.69 electrons, and dxy + dx²−y² − (dxz + dyz)/2 − dz² is −0.06, with z along the axis of Vzz; Au2's d orbitals hold 9.68 electrons, and dxy + dx²−y² − (dxz + dyz)/2 − dz² is +0.06, with z along the axis of Vzz. These counts move charge from anions to cations, so they compare only between sites with like neighbours, and to about 0.03 electron. A positive imbalance makes Vzz more positive, but uneven p orbitals, which aren't counted, often outweigh it.", "The isomer shift is against a source in Pt, from the density at the nucleus by a straight line that is fitted to the measured shifts of 12 sites. It misses those by nearly a fifth of their range, so the shift isn't given as a value.", "The remaining notes are on the crystal's structure and ground state.", "The crystal lies 81 meV per atom above another structure of this formula, one built by analogy with a form of BaAu₅Ge₂, in space group Pnma."]}, "run_times": {"this_property": ["r²SCAN single point with electric field gradients (8 atoms, 2,304 k-points): 2.6 min on 4 vCPUs (Intel Xeon).", "r²SCAN single point with electric field gradients on a coarser k-mesh as a check (8 atoms, 1,080 k-points): 75 s on 4 vCPUs (Intel Xeon).", "r²SCAN single point (8 atoms, 540 k-points): 38 s on 4 vCPUs (AMD EPYC).", "Together these used 18 vCPU-minutes."]}}